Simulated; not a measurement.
{"formula": "Sr2IrCuAl4", "space_group": "Amm2", "property": "orbital make-up of the electronic states", "method": {"name": "r²SCAN, with Löwdin's projections of the states", "program": "our DFT code", "known_error": "In our tests on 61 crystals, our DFT code and VASP agreed within 0.05 eV on a centre and 1 point on a share nine times in ten, but another choice of orbitals often changes a share by 10 to 60% of itself, and typically moves a centre by 0.1 eV, or by 0.3 for an early metal's d and 0.7 for a metal's p."}, "notes": ["Our DFT code projects the states on free atoms' orbitals, made orthogonal by Löwdin's method, and our own script averages over energy, so counts and shares are approximate.", "A shell's centre is the mean energy of the middle 80% of its filled states, over all its element's atoms, and its marks are the means around their 10% and 90% points. Its count includes its share of the bonds, so a formally empty shell has one too.", "Energies are from the Fermi level, and states are counted down to −12 eV, or −17 for Al 3p. A shell may have gaps between its marks, so its centre is a mean and needn't be a level. Weight in a distant band can pull a mark far out, and the centre too.", "Densities of states are of both spins, and are converged to about 5%, except beside narrow peaks and in dips. Those at the Fermi level are averaged over about 0.1 eV, so beside a steep edge they take in its tail.", "The rest of the states lies in shells that aren't named, such as most elements' outer s, or in no orbital, as between the atoms. Most metals' empty p shells aren't projected on, so their neighbours' counts and shares take in part of that weight.", "The empty d shell of Sr is projected on for the shares, and not for the counts.", "The d shell of Sr is wide enough to take in part of the neighbours' states, so its weight at the Fermi level can be too high.", "These states are calculated without spin–orbit coupling, which would split Ir 5d."], "structure": {"cell": {"a": 7.276, "b": 4.17, "c": 11.504}, "sites": [["Sr", "2a", 0, 0, 0], ["Sr", "2b", 0.5, 0, 0.0938], ["Ir", "2a", 0, 0, 0.2682], ["Cu", "2b", 0.5, 0, 0.8225], ["Al", "4c", 0.1877, 0, 0.7303], ["Al", "4c", 0.3126, 0, 0.3665]], "relaxed_in": "r²SCAN", "starting_structure": "a calculated one from the Open Quantum Materials Database"}, "values": {"filled_shells": {"Ir 5d": {"electrons_per_atom": 8.4, "centre_eV": -2.88, "lower_mark_eV": -4.7, "upper_mark_eV": -1.3}, "Cu 3d": {"electrons_per_atom": 9.7, "centre_eV": -3.67, "lower_mark_eV": -4.3, "upper_mark_eV": -3.0}, "Al 3p": {"electrons_per_atom": 2.5, "centre_eV": -2.77, "lower_mark_eV": -6.4, "upper_mark_eV": -0.5}}, "states_at_the_fermi_level_per_eV_per_atom": 0.45, "mean_states_per_eV_per_atom_in_ranges_from_the_fermi_level": {"−1.5 to 0 eV": 0.51, "−0.3 to 0 eV": 0.44, "0 to 0.3 eV": 0.45, "0 to 1.5 eV": 0.35}, "shares_at_the_fermi_level_percent": {"Al 3p": 47, "Sr 4d": 27, "Ir 5d": 11, "Cu 3d": 2, "the rest": 13}, "states_at_the_fermi_level_per_eV_per_atom_of_its_element": {"Sr 4d": 0.49, "Ir 5d": 0.4, "Cu 3d": 0.066, "Al 3p": 0.42}}, "ground_state": {"method": "r²SCAN", "program": "our DFT code", "energy_above_hull_meV_per_atom": 4, "magnetic_order": "none"}, "notes_on_the_results": {"notes": ["Within 1.5 eV of the Fermi level the density of states, per eV and atom and averaged over about 0.1 eV, is highest (0.73) at −0.90 eV. It stays above half of that from −1.68 to +0.58 eV, which reaches beyond those 1.5 eV. Within 1.5 eV of the Fermi level it is lowest (0.26) at +1.25 eV."]}, "run_times": {"this_property": ["Our DFT code, r²SCAN single point with density of states, 2 runs (8 atoms, 405 k-points, 2,601-point k-mesh for the density of states): 36 to 37 s each on 16 vCPUs (AMD EPYC).", "Of these, the runs added for the analysis of the shells (methods run: r²SCAN) used 9.9 vCPU-minutes.", "Of these, the runs added for the analysis of the Fermi level (methods run: r²SCAN) used 9.6 vCPU-minutes.", "A calculation may also rest on runs that weren't added for it."]}}